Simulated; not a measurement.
{"material": "amorphous SiO₂/largely crystalline HfO₂ with an oxide layer of 75% V and 25% Tc", "family": "dipole layers between amorphous silica and largely crystalline hafnia", "design": {"dopant": "Tc", "codopant": "V", "share": 75}, "added_cations_1e14_per_cm2": {"Tc": 1.81, "V": 5.44}, "method": "Learned potentials made this structure. NEP89 quenched the two films, and PET-MAD relaxed them, and then, with every mass set to 25 u, melted the middle of the stack at 5000 K, held it at 3200 K for 4.5 ps, cooled it to 1400 K in 9 ps and then to 100 K, and relaxed it. r²SCAN at 500 eV (PAW, Γ point, dipole correction) then relaxed it for up to 12 steps, towards 0.12 eV/Å. Atoms tagged 0 stayed where the potentials put them, and those tagged 2 moved as one body. The undoped stacks' and crystalline oxides' values were calculated beforehand in the DFT code, with the same PAW files. A threshold shift is the vacuum step of a blank, which is the same stack with a layer of HfO₂, less this stack's. In trials with Tc alone, no chain of bonds joined the silica to the hafnia in 8 of 11 cells. The shift of such a cell is that of two separate faces with the oxide between them, and not of a bonded gate stack.", "check_against_measurements": "This method missed its check: for six elements, differences between mean shifts were 0.32 V off, where 0.25 was allowed and predicting no change gives 0.44. That supports a large change's direction, and not its size. The other quantities are unchecked. No measured shift was compared for Tc. No measured shift was compared for V.", "limits": "There is no silicon channel, gate metal or fixed charge, and the layer was put at the interface by hand. The potentials have no explicit long-range electrostatics. PET-MAD's energies favour large dipoles more than r²SCAN's do, so it probably exaggerates differences between layers. The slab's free faces can set its gap. The melt's height is fixed by an assumed volume for each oxide, which the added thickness mostly repeats.", "note": "This is one small glass. Its step scatters from glass to glass by 0.6 to 1.2 V, depending on the layer, so only the mean of many is a prediction. A state's shares are as the DFT code divides it among the atoms, and another division would give other shares.", "zero_of_the_shifts": "The blank only adds HfO₂ to HfO₂, which should shift nothing, yet its vacuum step lies 0.26 ± 0.05 V from that of the stack with no layer, for an unknown cause. So the zero of these shifts is unsure by about that much, and those from the blank were mostly more negative than the measured ones. This layer's mean shift is negative from the blank and positive from the stack with no layer, so the calculation doesn't show which way it moves a threshold.", "left_out_of_the_mean_because": "the gap was under 0.2 eV", "r2SCAN": {"vacuum_step_hafnia_less_silica_eV": -2.662, "slab_gap_eV": 0.019, "highest_filled_state_shares": {"Si": 0.04, "O": 0.96, "Hf": 0.0, "V": 0.0, "Tc": 0.0}, "lowest_empty_state_shares": {"Si": 0.0, "O": 0.41, "Hf": 0.02, "V": 0.07, "Tc": 0.49}, "threshold_shift_V": 1.189, "largest_force_left_eV_per_angstrom": 0.931, "dopants": {"Tc": {"effective_coordination_number": 4.1, "oxygen_bond_angstrom": 1.752, "share_of_its_oxygens_on_Si": 0.0, "share_of_its_oxygens_on_Hf": 0.33}, "V": {"effective_coordination_number": 3.81, "oxygen_bond_angstrom": 1.724, "share_of_its_oxygens_on_Si": 0.2, "share_of_its_oxygens_on_Hf": 0.52}}, "Si_O_Si_bridges": 45, "oxygens_on_one_Si": 6, "O_O_bonds": 0}, "structure_from_the_learned_potentials": {"cell_angstrom": [10.5, 10.5, 31.0], "elements": "Si Si O O O O O Si O O Si O O O Si O O O Si O O Si Si O O O O Si O O O O Si O Si O Si O Si O O O O O Si O Si Si Si O O Si Si O O O O O O Si O O O O O Si O Si Si O Si O O O O Hf O Hf Hf Hf O O O O O O Hf Hf Hf O O O Hf Hf Hf O O O O O Hf O O O O Hf Hf O O Hf O Hf O O O Hf Hf O O O Hf Hf O O Hf O Hf Hf O Hf O Hf O O O O O O O O O O O O O O O O O O O V O O O V V O O O O V O O O O V O V O O Tc Tc O", "tags": "000111010100000011001001000110110001111011011111100000000101101100010110222122122112112112122112112122221111222212121212121111222122111111112222111111111111111111111111111111", "positions_angstrom": [[7.484, 8.54, 6.442], [7.099, 0.85, 6.431], [1.597, 6.34, 6.1], [5.691, 0.665, 12.223], [6.021, 3.763, 12.594], [8.313, 0.135, 11.879], [4.735, 9.194, 9.109], [1.998, 9.413, 11.877], [6.748, 2.186, 5.564], [10.115, 1.954, 11.463], [2.865, 2.581, 6.567], [6.34, 3.605, 7.675], [8.898, 7.745, 6.489], [1.711, 3.65, 6.13], [1.023, 4.974, 6.741], [5.766, 0.5, 7.33], [2.894, 0.579, 15.744], [8.35, 4.626, 12.079], [5.43, 6.338, 6.206], [4.28, 2.982, 5.927], [7.36, 2.396, 10.928], [6.027, 9.98, 8.581], [9.657, 0.68, 8.261], [10.104, 4.497, 10.124], [5.428, 6.012, 7.821], [2.886, 7.628, 8.057], [1.308, 4.886, 8.343], [5.234, 3.28, 13.914], [1.227, 6.516, 10.612], [9.919, 5.189, 6.55], [6.687, 0.197, 9.829], [1.447, 4.223, 19.966], [6.574, 5.019, 8.458], [10.076, 2.051, 9.055], [5.82, 3.424, 6.134], [1.722, 3.003, 10.385], [6.985, 0.852, 11.257], [4.039, 2.327, 13.346], [1.049, 6.678, 12.202], [6.456, 7.503, 5.776], [3.894, 1.716, 10.642], [9.964, 6.694, 12.618], [7.07, 8.876, 7.99], [1.706, 3.341, 14.816], [7.073, 3.918, 11.375], [6.691, 4.786, 10.063], [8.928, 5.585, 13.227], [4.132, 1.186, 12.152], [9.774, 0.359, 11.18], [3.097, 2.569, 8.166], [2.08, 8.963, 5.97], [1.762, 10.338, 6.801], [2.645, 7.499, 6.452], [8.332, 1.097, 7.45], [2.472, 10.2, 8.245], [7.482, 9.965, 5.63], [10.321, 6.966, 8.5], [2.538, 8.91, 10.447], [4.007, 6.961, 5.763], [0.472, 5.733, 9.439], [3.074, 10.476, 12.493], [2.395, 1.121, 6.046], [9.597, 10.272, 9.626], [4.05, 4.301, 9.951], [0.201, 0.15, 7.13], [9.241, 6.435, 7.379], [7.943, 5.784, 8.07], [0.133, 2.937, 10.26], [3.154, 8.936, 8.978], [0.503, 10.035, 11.831], [3.228, 2.97, 9.757], [5.884, 4.93, 5.478], [5.472, 4.136, 23.506], [5.475, 7.637, 23.499], [8.0, 0.643, 23.7], [7.852, 9.47, 20.106], [7.997, 7.641, 23.697], [4.216, 0.636, 25.083], [5.159, 0.674, 21.407], [9.466, 4.139, 25.095], [2.746, 7.633, 23.69], [6.643, 0.633, 19.97], [6.837, 4.308, 20.072], [0.225, 0.649, 23.502], [0.02, 10.123, 17.193], [1.232, 5.899, 21.843], [4.217, 4.134, 25.088], [7.833, 2.363, 20.16], [10.486, 0.605, 21.39], [5.506, 2.388, 25.463], [9.298, 2.349, 21.649], [0.221, 4.137, 23.512], [9.466, 7.64, 25.084], [8.887, 4.02, 17.555], [10.487, 4.07, 21.282], [3.066, 2.382, 25.518], [8.946, 7.722, 16.294], [4.652, 2.794, 17.408], [0.257, 9.391, 25.446], [4.082, 5.896, 21.714], [1.634, 9.387, 23.979], [0.224, 7.635, 23.501], [2.75, 0.64, 23.692], [3.067, 9.384, 25.504], [6.597, 5.927, 21.868], [2.721, 5.916, 20.181], [5.256, 4.187, 21.433], [6.6, 2.417, 21.824], [8.316, 5.895, 25.516], [9.469, 0.641, 25.086], [5.476, 0.647, 23.504], [1.63, 2.387, 23.992], [3.963, 4.172, 19.836], [5.505, 9.388, 25.45], [3.997, 7.629, 19.858], [6.882, 5.889, 23.988], [2.756, 2.557, 20.065], [7.997, 4.14, 23.709], [4.102, 2.45, 21.664], [3.067, 5.89, 25.514], [5.282, 7.638, 21.415], [6.884, 9.391, 23.987], [1.053, 0.094, 19.752], [1.372, 9.371, 21.87], [2.74, 9.333, 20.124], [3.09, 9.416, 17.958], [4.214, 7.634, 25.078], [1.629, 5.884, 23.991], [8.318, 9.39, 25.515], [0.087, 7.689, 21.348], [0.256, 5.891, 25.462], [6.882, 2.391, 23.994], [0.73, 7.685, 17.448], [5.479, 0.313, 16.929], [4.102, 9.398, 21.652], [1.638, 1.968, 18.3], [1.498, 7.622, 19.991], [9.791, 2.175, 17.286], [6.607, 9.366, 21.805], [1.361, 2.307, 21.655], [8.318, 2.389, 25.522], [5.505, 5.888, 25.455], [0.258, 2.386, 25.465], [2.746, 4.136, 23.706], [9.333, 3.674, 19.54], [1.833, 6.061, 15.414], [7.291, 2.535, 17.97], [9.489, 8.144, 19.359], [0.101, 4.98, 17.196], [5.051, 4.701, 14.724], [6.919, 7.552, 20.009], [1.355, 6.152, 17.075], [2.638, 5.852, 18.081], [7.66, 6.236, 14.013], [9.231, 5.949, 21.082], [1.138, 4.745, 14.4], [5.948, 2.098, 16.851], [8.202, 5.805, 18.55], [7.527, 4.549, 16.177], [9.299, 9.396, 21.527], [3.705, 0.704, 19.906], [7.714, 5.922, 20.135], [9.855, 4.711, 14.289], [9.243, 0.824, 19.598], [7.989, 9.516, 17.985], [6.033, 2.387, 15.099], [0.199, 1.103, 18.231], [1.704, 5.304, 12.842], [6.522, 5.625, 15.265], [6.07, 6.818, 16.195], [1.81, 8.015, 12.715], [9.496, 8.632, 17.567], [3.892, 10.003, 16.532], [4.142, 8.713, 15.508]]}, "structure_after_r2SCAN": {"cell_angstrom": [10.5, 10.5, 31.0], "elements": "Si Si O O O O O Si O O Si O O O Si O O O Si O O Si Si O O O O Si O O O O Si O Si O Si O Si O O O O O Si O Si Si Si O O Si Si O O O O O O Si O O O O O Si O Si Si O Si O O O O Hf O Hf Hf Hf O O O O O O Hf Hf Hf O O O Hf Hf Hf O O O O O Hf O O O O Hf Hf O O Hf O Hf O O O Hf Hf O O O Hf Hf O O Hf O Hf Hf O Hf O Hf O O O O O O O O O O O O O O O O O O O V O O O V V O O O O V O O O O V O V O O Tc Tc O", "tags": "000111010100000011001001000110110001111011011111100000000101101100010110222122122112112112122112112122221111222212121212121111222122111111112222111111111111111111111111111111", "positions_angstrom": [[7.484, 8.54, 6.442], [7.099, 0.85, 6.431], [1.597, 6.34, 6.1], [5.628, 0.719, 12.23], [5.981, 3.755, 12.584], [8.264, 0.155, 11.892], [4.735, 9.194, 9.109], [1.945, 9.416, 11.848], [6.748, 2.186, 5.564], [10.05, 1.974, 11.469], [2.865, 2.581, 6.567], [6.34, 3.605, 7.675], [8.898, 7.745, 6.489], [1.711, 3.65, 6.13], [1.023, 4.974, 6.741], [5.766, 0.5, 7.33], [1.62, 1.049, 15.747], [8.28, 4.651, 12.004], [5.43, 6.338, 6.206], [4.28, 2.982, 5.927], [7.304, 2.4, 10.909], [6.027, 9.98, 8.581], [9.657, 0.68, 8.261], [10.077, 4.494, 10.108], [5.428, 6.012, 7.821], [2.886, 7.628, 8.057], [1.308, 4.886, 8.343], [4.896, 3.491, 13.734], [1.184, 6.449, 10.678], [9.919, 5.189, 6.55], [6.66, 0.195, 9.843], [0.216, 4.862, 20.143], [6.574, 5.019, 8.458], [10.076, 2.051, 9.055], [5.82, 3.424, 6.134], [1.688, 2.981, 10.404], [6.933, 0.86, 11.264], [3.824, 2.415, 13.156], [0.925, 6.715, 12.244], [6.456, 7.503, 5.776], [3.854, 1.638, 10.552], [9.812, 6.764, 12.577], [7.07, 8.876, 7.99], [1.33, 3.907, 15.419], [7.003, 3.915, 11.343], [6.586, 4.79, 10.055], [8.703, 5.695, 13.135], [4.058, 1.176, 12.087], [9.72, 0.38, 11.177], [3.097, 2.569, 8.166], [2.08, 8.963, 5.97], [1.762, 10.338, 6.801], [2.645, 7.499, 6.452], [8.332, 1.097, 7.45], [2.472, 10.2, 8.245], [7.482, 9.965, 5.63], [10.321, 6.966, 8.5], [2.505, 8.884, 10.439], [4.007, 6.961, 5.763], [0.459, 5.725, 9.439], [3.029, 10.466, 12.472], [2.395, 1.121, 6.046], [9.551, 10.285, 9.63], [3.972, 4.258, 10.061], [0.201, 0.15, 7.13], [9.241, 6.435, 7.379], [7.943, 5.784, 8.07], [0.094, 2.939, 10.267], [3.154, 8.936, 8.978], [0.468, 10.07, 11.799], [3.174, 2.918, 9.75], [5.884, 4.93, 5.478], [4.187, 4.786, 23.658], [4.189, 8.286, 23.651], [6.714, 1.293, 23.852], [6.616, 10.077, 20.224], [6.711, 8.291, 23.849], [2.93, 1.286, 25.235], [3.949, 1.32, 21.548], [8.18, 4.788, 25.247], [1.46, 8.283, 23.842], [5.471, 1.281, 20.117], [5.59, 4.957, 20.236], [-1.06, 1.299, 23.654], [-1.144, 10.836, 17.336], [-0.036, 6.56, 21.99], [2.932, 4.784, 25.241], [6.622, 3.032, 20.304], [9.243, 1.278, 21.541], [4.22, 3.038, 25.615], [8.036, 3.006, 21.823], [-1.064, 4.786, 23.664], [8.18, 8.289, 25.236], [7.749, 4.732, 17.706], [9.24, 4.735, 21.443], [1.781, 3.032, 25.67], [7.734, 8.419, 16.442], [3.78, 3.886, 16.976], [-1.028, 10.041, 25.598], [2.819, 6.532, 21.852], [0.348, 10.037, 24.131], [-1.062, 8.285, 23.653], [1.464, 1.289, 23.845], [1.781, 10.034, 25.656], [5.338, 6.577, 22.017], [1.473, 6.556, 20.324], [3.994, 4.82, 21.581], [5.343, 3.064, 21.96], [7.03, 6.544, 25.669], [8.184, 1.29, 25.239], [4.191, 1.296, 23.656], [0.344, 3.036, 24.144], [2.728, 4.773, 19.969], [4.22, 10.037, 25.603], [2.762, 8.286, 20.011], [5.596, 6.539, 24.14], [1.506, 3.178, 20.256], [6.712, 4.79, 23.861], [2.845, 3.085, 21.846], [1.782, 6.539, 25.667], [4.029, 8.284, 21.566], [5.599, 10.041, 24.139], [-0.124, 0.809, 19.938], [0.112, 10.016, 22.018], [1.516, 9.991, 20.286], [1.881, 10.13, 18.121], [2.929, 8.284, 25.23], [0.344, 6.534, 24.143], [7.033, 10.04, 25.667], [-1.156, 8.352, 21.485], [-1.029, 6.541, 25.615], [5.596, 3.04, 24.146], [-0.413, 8.403, 17.504], [4.139, 1.212, 17.151], [2.851, 10.05, 21.817], [0.505, 2.61, 18.435], [0.264, 8.274, 20.139], [8.665, 2.907, 17.454], [5.352, 10.011, 21.939], [0.1, 2.965, 21.839], [7.032, 3.039, 25.674], [4.22, 6.538, 25.607], [-1.028, 3.036, 25.618], [1.461, 4.785, 23.858], [8.107, 4.388, 19.732], [0.807, 6.678, 15.552], [6.151, 3.273, 18.123], [8.275, 8.798, 19.481], [-1.054, 5.727, 17.37], [4.568, 5.023, 14.222], [5.666, 8.19, 20.155], [0.215, 6.854, 17.175], [1.444, 6.536, 18.245], [7.363, 6.391, 13.732], [7.972, 6.625, 21.232], [0.705, 5.125, 14.642], [4.956, 2.849, 16.856], [6.937, 6.459, 18.696], [6.619, 5.22, 16.163], [8.046, 10.073, 21.642], [2.526, 1.354, 20.058], [6.466, 6.555, 20.284], [9.478, 4.853, 14.333], [8.097, 1.565, 19.717], [6.816, 10.229, 18.12], [5.455, 2.786, 15.16], [-0.973, 1.785, 18.377], [1.51, 5.439, 13.116], [5.935, 6.074, 14.786], [5.298, 7.451, 15.25], [1.704, 8.051, 12.718], [8.327, 9.324, 17.689], [2.7, 10.7, 16.697], [3.22, 9.379, 15.816]]}, "run_times": ["melt and quench of 2 cells with the learned potential PET-MAD, 64 runs (174 atoms): 2,580 to 5,944 s each on 4 vCPUs (AMD EPYC, Intel Xeon).", "r²SCAN relaxation, 127 runs (174 atoms): 127 to 1,290 s each on 16 vCPUs (AMD EPYC, Intel Xeon).", "HSE06 single point, 4 runs (174 atoms): 1,443 to 2,003 s each on 16 vCPUs (Intel Xeon)."]}